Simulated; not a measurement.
{"formula": "Cu2HfTe3", "space_group": "C2/m", "property": "point defect", "of": {"defect": "interstitial Cu"}, "method": {"name": "DD-RSH-CAM supercell at one k-point, with the atoms held where r²SCAN left them after a search in PBEsol, and corrected for its size", "program": "VASP 6.6.1, with our DFT code for the band gap and the permittivities, and pydefect 0.10.1 for the correction", "known_error": "This sort of defect wasn't checked systematically, but donors' levels deeper than 0.1 eV were 0.4 eV from measured ones on average, and anion vacancies' 0.2 eV."}, "notes": ["Those differ slightly, which adds to the error of any difference between the runs, and can by itself fail a check.", "Where Cu has a partly filled d or f shell, its levels are less sure, since its structures and spins come from semilocal functionals, and a hybrid too can misplace such a shell.", "Only its likeliest places were calculated, so a lower one may have been missed. Only the nearest neighbours are listed, so longer bonds may be left out.", "A shallow level's depth isn't the hybrid's own, since the model takes its mass and permittivity from the study in r²SCAN.", "The remaining notes are on the crystal's structure and ground state.", "The ground state's two gaps alone don't show whether spin–orbit coupling has inverted the bands.", "r²SCAN puts Cu's and Ag's filled d levels too high, so such a compound's gap is typically 0.6 to 1.1 eV too narrow, and can close."], "caution": "Some of these results are doubtful; see the notes after them.", "structure": {"cell": {"a": 20.421, "b": 4.079, "c": 7.314, "beta": 98.89}, "sites": [["Cu", "4i", 0.0487, 0, 0.1492], ["Cu", "4i", 0.2859, 0, 0.5752], ["Hf", "4i", 0.3535, 0, 0.9469], ["Te", "4i", 0.0807, 0, 0.8226], ["Te", "4i", 0.2496, 0, 0.2176], ["Te", "4i", 0.4152, 0, 0.6389]], "relaxed_in": "r²SCAN", "starting_structure": "a measured one from the Crystallography Open Database"}, "values": {"host_band_gap_eV": 0.59, "stable_charges": [1, 0], "transition_levels": [{"charges": "+1/0", "above_valence_band_eV": 0.53, "below_conduction_band_eV": 0.06, "kind": "shallow donor"}]}, "ground_state": {"method": "r²SCAN", "program": "our DFT code", "energy_above_hull_meV_per_atom": 0, "magnetic_order": "none"}, "notes_on_the_results": {"notes": ["Charges from +3 to −1 were calculated, in a supercell of 48 atoms whose images lie 11.0 Å apart. There, at one mean-value k-point, away from Γ, VASP relaxed ten defect structures with PBEsol, and then, with r²SCAN, the best at each charge that the defect held. A relaxation stops, often at its first step in the second functional, once it is predicted to gain under 4 meV more in the first or 8 meV in the second, and that gain is counted. One that runs out of steps may have up to 50 meV left. The size correction (after Kumagai and Oba) uses a static permittivity of 11 to 22 by axis, from our DFT code's perturbation theory with r²SCAN. That functional gives this crystal a direct gap of only 0.42 eV, so the permittivity is a rough one, from a coarse k-mesh that avoids the points of high symmetry.", "VASP then ran DD-RSH-CAM on two of the defect's structures and on the perfect cell, with the atoms held. Those are the states that were stable in r²SCAN or might become so, with any other spin that lay lowest in PBEsol but that neither of the two could hold, and the hybrid hasn't tested any other charge. The valence-band top is the perfect cell's highest level, moved by r²SCAN's step from its k-point to the true top, and the gap of 0.6 eV is DD-RSH-CAM's by our DFT code. These values leave out spin–orbit coupling, which narrows the ground state's gap by 0.10 eV. DD-RSH-CAM's share of exact exchange falls from 100% at short range to 7% at long range, which is the inverse of the crystal's electronic permittivity, and is half way between at 0.4 Å. Where a band edge is made of d levels whose shell isn't full, DD-RSH-CAM's gap can be far too wide: by 1 to 3 eV in the monoxides from MnO to NiO (Liu et al., 2020, J. Phys.: Condens. Matter 32, 015502). In our tests it is 0.7 eV too wide in TiO₂, whose shell is empty, and in LiCoO₂, whose cobalt has no moment, it is 6.5 eV where HSE06 gives 4.2. In our tests DD-RSH-CAM gives Cu₂O its measured gap, but makes those of CuCl, CuBr and CuI 0.5 to 0.8 eV too wide.", "As the Fermi level rises through the gap, the defect's charge goes from +1 to 0. (+1/0) is shallow: no deeper state of its electron was found, and a hydrogen-like model with a calculated band mass of 0.93 free-electron masses binds it by roughly 0.057 eV. No negative state was found to be stable in the gap.", "Counting from the valence-band top, the study from r²SCAN's energies, in HSE06's gap of 0.5 eV, has (+1/0) shallow, about 0.057 eV from the conduction-band bottom by a hydrogen-like model.", "At a charge of +1, it has 5 Te at 2.67 to 3.15 Å and 2 Cu at 2.75 to 2.90 Å."]}, "run_times": {"this_property": ["Our DFT code, r²SCAN DFPT permittivity and Born charges with their ground state (12 atoms, 135 k-points, 375-point k-mesh for the density and further k-points of its own for the field's response): 16 s on one H100 GPU.", "Our DFT code, RPA@r²SCAN dielectric matrix at one q-point with its ground state (12 atoms, 4 k-points, 1,255 empty bands, 150 eV screening cutoff): 54 s on 16 vCPUs (AMD EPYC).", "Our DFT code, DD-RSH-CAM single point, 2 runs (12 atoms, 64 k-points): 5.0 to 5.3 min each on 16 vCPUs (AMD EPYC).", "Our DFT code, DD-RSH-CAM's screened stand-in single point with band energies, 3 runs (12 atoms, 64 k-points): from 8.4 min (bands at 3 k-points) to 11 min (bands at 11 k-points) on 16 vCPUs (AMD EPYC), summing to 30 min.", "Our DFT code, r²SCAN single point (12 atoms, 36 k-points): 8 s on 4 vCPUs (AMD EPYC 9R45).", "Our DFT code, HSE06 single point with band energies, 3 runs (12 atoms, 64 k-points): from 3.5 min (bands at 3 k-points) to 6.2 min (bands at 10 k-points) on 16 vCPUs (AMD EPYC), summing to 15 min.", "Our DFT code, HSE06 single point (12 atoms, 64 k-points): 3.0 min on 16 vCPUs (AMD EPYC).", "Our DFT code, r²SCAN single point with band energies (12 atoms, 80 k-points, bands at 4 k-points): 13 s on 4 vCPUs (Intel Xeon 6975P-C).", "Our DFT code, r²SCAN DFPT permittivity and Born charges with their ground state (12 atoms, 36 k-points): 3.2 min on 16 vCPUs (AMD EPYC).", "Our DFT code, r²SCAN DFPT Γ-point phonons with their ground state (12 atoms, 36 k-points): 29 min on 16 vCPUs (Intel Xeon).", "pydefect, finite-size charge corrections, 11 runs: 2 to 3 s each on 4 vCPUs (AMD EPYC), summing to 32 s.", "Its runs, timed or not, include those on the perfect crystal, and the semilocal search for the defect's structures."]}}